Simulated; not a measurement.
{"formula": "Mg2IrH5", "space_group": "I4mm", "property": "spin–orbit splittings at the band edges", "method": {"name": "r²SCAN with spin–orbit coupling", "program": "dft", "known_error": "In our tests on 11 semiconductors with no atom heavier than tellurium, r²SCAN's split-off energies were typically 5% under the measured ones (in Carrier and Wei, arXiv:cond-mat/0403409), while its gaps are usually too narrow, and its spin splittings have had only one test against measurement (Sakano et al., arXiv:1205.3005)."}, "notes": ["The bands, and so the gap, were made self-consistent with spin–orbit coupling, with no atom moved.", "Coordinates of k are in the reciprocal axes of the conventional cell."], "structure": {"cell": {"a": 4.562, "c": 6.97}, "sites": [["Mg", "4b", 0, 0.5, 0], ["Ir", "2a", 0, 0, 0.2481], ["H", "2a", 0, 0, 0.0083], ["H", "8c", 0.2448, 0.2448, 0.7615]], "relaxed_in": "r²SCAN", "starting_structure": "a calculated one from the Alexandria database"}, "values": {"r²SCAN_gap_without_the_coupling_eV": 0.77, "r²SCAN_gap_with_the_coupling_eV": 0.81, "valence_top_at": "near k = (0.03, 0.01, 0)", "conduction_bottom_at": "zone-boundary point k = (0.5, 0.5, 0)", "valence_spin_splitting_meV": 41, "valence_spin_splitting_coefficient_α_eV_Å": 0.48, "conduction_spin_splitting_meV": 0, "conduction_spin_splitting_coefficient_α_eV_Å": "under 0.05"}, "ground_state": {"method": "r²SCAN", "program": "dft", "energy_above_hull_meV_per_atom": 0, "magnetic_order": "none"}, "notes_on_the_results": {"notes": ["Without the coupling, neither edge is a threefold level that lies clear of the other bands, so no split-off energy is given.", "Spins at the valence edge: the band's two branches lie 41 meV apart. The edge lies 0.043 Å⁻¹ from Γ, where time reversal makes them meet, and 11 meV higher than the band there. Near Γ they part by 2αk, with a linear coefficient α of 0.48 eV Å across [0 0 1] and next to nothing along it. The spins circle round the point at right angles to k, in Rashba's pattern. Their component along any one axis makes up at most 50% of their squared length, with each direction of k weighted by its splitting squared. Rashba's pattern makes up 100% of the spins' squared length, with the same weights.", "Spins at the conduction edge: the band's two branches lie within 1 meV of each other. Near the zone-boundary point k = (0.5, 0.5, 0) they have no splitting that is linear in k, or one with a coefficient under 0.05 eV Å. The fit gives about 0.048, which is too small to be resolved here.", "The remaining notes are on the crystal's structure and ground state.", "At its size, the gap in r²SCAN is typically 20 to 40% too narrow, by our tests, and can be under half the real one."]}, "run_times": {"this_property": ["r²SCAN+SOC single point with band energies (8 atoms, 200 k-points, with a search for the band edges over many further k-points): 6 s on 16 vCPUs (AMD EPYC)."]}}